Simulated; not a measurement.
{"material": "amorphous SiO₂/largely crystalline HfO₂ with an oxide layer of 50% La and 50% Na, at 10.9×10¹⁴ cations/cm²", "family": "thinner and thicker dipole layers between amorphous silica and largely crystalline hafnia", "design": {"dopant": "Na", "codopant": "La", "share": 50, "cations": 12}, "added_cations_1e14_per_cm2": {"La": 5.44, "Na": 5.44}, "method": "Learned potentials made this structure. NEP89 quenched the two films, and PET-MAD relaxed them, and then, with every mass set to 25 u, melted the middle of the stack at 5000 K, held it at 3200 K for 4.5 ps, cooled it to 1400 K in 9 ps and then to 100 K, and relaxed it. r²SCAN at 500 eV (PAW, Γ point, dipole correction) then relaxed it for up to 12 steps, towards 0.12 eV/Å. Atoms tagged 0 stayed where the potentials put them, and those tagged 2 moved as one body. The undoped stacks' and crystalline oxides' values were calculated beforehand in the DFT code, with the same PAW files. A threshold shift is the vacuum step of a blank, which is the same stack with a layer of HfO₂, less this stack's. The blank's layer has as many cations as this one. What HSE06 adds to the blank is taken from a blank with eight. No cell was tested for whether bonds still join the silica to the hafnia.", "check_against_measurements": "At this dose the method failed its check. With La, Al and Y, mean shifts from the blank were 0.37 V off, where predicting no shift gives 0.29, though the three came out in the measured order. From the stack with no layer, which wasn't the check's zero, they were 0.20 V off. The measured values were interpolated or scaled from other doses, and the other elements and quantities are unchecked at this one. Measured with La alone, in other stacks: −55 mV for each 10¹⁴/cm² (Suarez-Segovia et al., IEEE Electron Device Letters), and −0.35 V from a cap of unknown dose (Sato et al., VLSI Symposium 2008). No measured shift was compared for Na.", "limits": "There is no silicon channel, gate metal or fixed charge, and the layer was put at the interface by hand. The potentials have no explicit long-range electrostatics. PET-MAD's energies favour large dipoles more than r²SCAN's do, so it probably exaggerates differences between layers. The slab's free faces can set its gap. The melt's height is fixed by an assumed volume for each oxide, which the added thickness mostly repeats.", "note": "This is one small glass. Its step scatters from glass to glass by 0.6 to 1.2 V, depending on the layer, so only the mean of many is a prediction. A state's shares are as the DFT code divides it among the atoms, and another division would give other shares.", "zero_of_the_shifts": "The blank only adds HfO₂ to HfO₂, which should shift nothing, yet its vacuum step lies 0.41 ± 0.05 V from that of the stack with no layer, for an unknown cause. So the zero of these shifts is unsure by about that much, and those from the blank were mostly more negative than the measured ones.", "threshold_shift_of_all_cells_V": {"mean": -1.613, "standard_error": 0.081, "cells": 126, "mean_from_the_stack_with_no_layer": -1.198}, "r2SCAN": {"vacuum_step_hafnia_less_silica_eV": -0.935, "slab_gap_eV": 3.842, "highest_filled_state_shares": {"Si": 0.01, "O": 0.92, "Hf": 0.02, "La": 0.04, "Na": 0.01}, "lowest_empty_state_shares": {"Si": 0.0, "O": 0.39, "Hf": 0.61, "La": 0.0, "Na": 0.0}, "threshold_shift_V": -0.978, "largest_force_left_eV_per_angstrom": 0.085, "dopants": {"La": {"effective_coordination_number": 5.21, "oxygen_bond_angstrom": 2.386, "share_of_its_oxygens_on_Si": 0.29, "share_of_its_oxygens_on_Hf": 0.71}, "Na": {"effective_coordination_number": 3.85, "oxygen_bond_angstrom": 2.355, "share_of_its_oxygens_on_Si": 0.78, "share_of_its_oxygens_on_Hf": 0.33}}, "Si_O_Si_bridges": 42, "oxygens_on_one_Si": 12, "O_O_bonds": 0}, "structure_from_the_learned_potentials": {"cell_angstrom": [10.5, 10.5, 30.0], "elements": "Si O Si O O O O O O Si O O O O Si Si O Si O Si O O O O Si O Si Si O O Si O O Si Si Si O O O Si O Si O O O Si Si Si Si O O O O O O O O O O O Si Si O O Si O O Si O O O O O O O Hf Hf O O Hf O O O Hf O O Hf O Hf O O Hf O Hf O O Hf Hf O O Hf O O Hf O O O O Hf Hf Hf O O O O O Hf O Hf O O O O O O O O Hf Hf O O O Hf Hf Hf O O O O O O Hf Hf O La O Na Na O O La Na O O O Na La O O Na La O La O Na O La O", "tags": "000101000011010100011110011110011111011001010010000110010001110111100011112121111121212121212111112212112121222211122122222112111221221212221222111111111111111111111111", "positions_angstrom": [[9.522, 5.212, 6.386], [1.116, 10.161, 7.596], [8.882, 2.516, 6.379], [2.196, 8.873, 11.266], [2.77, 6.05, 5.554], [4.757, 7.337, 17.3], [8.828, 3.955, 5.602], [6.67, 3.954, 8.952], [2.35, 8.626, 5.671], [1.227, 9.735, 6.007], [2.666, 6.396, 11.648], [0.278, 5.341, 11.824], [7.623, 1.512, 6.112], [4.4, 8.058, 10.24], [9.323, 7.994, 6.326], [3.447, 4.446, 9.092], [2.025, 3.406, 5.291], [4.542, 7.228, 8.837], [2.175, 1.933, 7.342], [2.462, 10.456, 11.088], [6.868, 7.255, 12.207], [0.584, 1.737, 9.359], [3.689, 0.379, 11.987], [5.944, 7.46, 8.018], [6.15, 8.318, 6.638], [3.498, 9.586, 16.378], [1.438, 5.797, 10.773], [10.029, 7.762, 9.424], [2.775, 0.361, 9.53], [8.635, 5.38, 7.754], [1.447, 2.0, 5.884], [7.495, 9.361, 10.55], [8.948, 1.029, 10.573], [9.569, 9.352, 13.83], [9.558, 4.249, 11.638], [10.48, 1.521, 10.846], [1.71, 0.561, 5.164], [4.258, 3.119, 9.537], [8.794, 7.151, 10.267], [3.375, 7.465, 6.122], [9.518, 6.581, 5.543], [2.25, 5.042, 16.238], [7.717, 8.217, 6.218], [4.425, 5.701, 9.367], [3.365, 7.484, 7.747], [2.111, 4.739, 6.267], [3.438, 7.856, 11.606], [8.258, 4.146, 8.729], [6.875, 0.624, 7.278], [3.033, 4.495, 7.563], [9.944, 7.774, 7.832], [9.262, 0.437, 13.567], [10.359, 2.812, 11.812], [5.924, 9.937, 6.73], [8.842, 2.826, 7.977], [9.998, 9.375, 9.723], [4.935, 7.755, 5.667], [0.576, 4.932, 6.766], [10.242, 9.147, 5.637], [1.069, 0.618, 11.62], [8.593, 10.197, 9.683], [5.844, 2.636, 9.467], [5.98, 1.523, 8.271], [0.867, 6.914, 9.769], [8.02, 8.002, 11.484], [9.048, 4.3, 10.113], [2.076, 4.29, 14.806], [1.67, 0.915, 8.494], [10.326, 1.927, 6.007], [8.086, 10.448, 8.123], [2.094, 4.522, 10.007], [8.662, 8.69, 15.0], [8.442, 6.379, 21.171], [5.306, 3.318, 13.721], [1.425, 4.739, 24.832], [1.545, 10.276, 19.341], [8.43, 6.184, 23.302], [3.997, 8.129, 13.051], [1.333, 4.484, 17.446], [10.168, 7.526, 20.758], [9.679, 3.838, 19.409], [1.436, 1.048, 21.174], [6.673, 2.348, 22.826], [10.218, 2.285, 20.587], [1.419, 2.295, 24.769], [8.746, 8.841, 20.425], [3.174, 3.591, 24.408], [1.463, 6.279, 21.2], [6.675, 3.598, 24.412], [1.292, 3.527, 20.849], [4.928, 9.989, 24.828], [1.301, 4.936, 19.393], [10.172, 7.591, 22.811], [6.815, 7.859, 20.686], [8.054, 2.323, 15.387], [2.685, 6.519, 18.976], [2.872, 7.985, 17.384], [3.046, 2.382, 20.636], [6.678, 10.318, 23.015], [8.431, 9.996, 24.826], [6.708, 2.374, 20.618], [3.178, 5.062, 23.016], [1.278, 8.838, 20.769], [8.393, 5.455, 18.768], [10.175, 10.317, 23.004], [7.014, 4.522, 17.398], [3.173, 2.341, 22.82], [6.78, 4.183, 20.03], [4.928, 0.932, 23.306], [10.178, 8.845, 24.394], [1.426, 0.929, 23.293], [10.167, 2.345, 22.814], [10.377, 0.948, 19.088], [3.824, 4.638, 16.533], [6.905, 6.829, 19.024], [8.426, 2.303, 24.778], [4.928, 6.18, 23.305], [3.372, 4.043, 19.648], [3.18, 8.843, 24.398], [6.688, 7.596, 22.82], [3.182, 7.589, 22.816], [3.18, 10.314, 23.008], [4.922, 4.741, 24.836], [6.964, 1.651, 18.667], [3.372, 9.034, 19.263], [1.428, 7.548, 24.764], [4.918, 1.574, 21.061], [3.007, 7.612, 20.675], [6.934, 2.659, 16.89], [8.438, 7.552, 24.777], [6.677, 5.069, 23.023], [2.945, 1.204, 19.009], [8.426, 0.936, 23.3], [1.427, 6.175, 23.298], [3.954, 3.074, 15.096], [4.921, 2.298, 24.782], [8.415, 1.404, 21.114], [4.933, 7.549, 24.774], [8.427, 4.746, 24.833], [10.177, 5.062, 23.012], [4.904, 6.855, 21.014], [6.683, 8.846, 24.404], [10.174, 3.592, 24.404], [1.429, 9.989, 24.819], [8.401, 10.169, 18.636], [8.659, 6.547, 17.122], [4.128, 2.533, 11.918], [10.362, 7.777, 16.317], [2.001, 6.664, 16.064], [6.293, 9.554, 19.869], [7.61, 1.997, 13.21], [5.446, 10.246, 10.679], [6.876, 9.651, 17.074], [2.786, 1.655, 14.486], [0.644, 9.016, 14.194], [1.454, 6.569, 13.765], [6.97, 7.617, 16.122], [5.108, 2.087, 16.458], [10.291, 6.356, 19.159], [6.334, 5.223, 12.655], [2.791, 9.902, 14.21], [6.214, 2.051, 10.896], [4.975, 5.38, 18.631], [9.232, 8.555, 12.413], [0.619, 2.455, 14.293], [1.049, 9.045, 17.865], [4.951, 10.477, 18.097], [8.4, 4.196, 12.713]]}, "structure_after_r2SCAN": {"cell_angstrom": [10.5, 10.5, 30.0], "elements": "Si O Si O O O O O O Si O O O O Si Si O Si O Si O O O O Si O Si Si O O Si O O Si Si Si O O O Si O Si O O O Si Si Si Si O O O O O O O O O O O Si Si O O Si O O Si O O O O O O O Hf Hf O O Hf O O O Hf O O Hf O Hf O O Hf O Hf O O Hf Hf O O Hf O O Hf O O O O Hf Hf Hf O O O O O Hf O Hf O O O O O O O O Hf Hf O O O Hf Hf Hf O O O O O O Hf Hf O La O Na Na O O La Na O O O Na La O O Na La O La O Na O La O", "tags": "000101000011010100011110011110011111011001010010000110010001110111100011112121111121212121212111112212112121222211122122222112111221221212221222111111111111111111111111", "positions_angstrom": [[9.522, 5.212, 6.386], [1.116, 10.161, 7.596], [8.882, 2.516, 6.379], [2.19, 8.931, 11.244], [2.77, 6.05, 5.554], [4.673, 7.661, 17.173], [8.828, 3.955, 5.602], [6.67, 3.954, 8.952], [2.35, 8.626, 5.671], [1.227, 9.735, 6.007], [2.668, 6.466, 11.662], [0.279, 5.41, 11.811], [7.623, 1.512, 6.112], [4.39, 8.082, 10.225], [9.323, 7.994, 6.326], [3.448, 4.456, 9.093], [2.025, 3.406, 5.291], [4.542, 7.228, 8.837], [2.175, 1.933, 7.342], [2.464, 10.511, 11.063], [6.833, 7.372, 12.161], [0.604, 1.771, 9.35], [3.682, 0.471, 11.958], [5.944, 7.46, 8.018], [6.15, 8.318, 6.638], [3.431, 9.932, 16.286], [1.459, 5.846, 10.776], [10.049, 7.796, 9.424], [2.79, 0.373, 9.507], [8.635, 5.38, 7.754], [1.447, 2.0, 5.884], [7.522, 9.41, 10.534], [8.96, 1.088, 10.523], [9.521, 9.514, 13.775], [9.567, 4.314, 11.616], [10.481, 1.578, 10.837], [1.71, 0.561, 5.164], [4.254, 3.124, 9.523], [8.819, 7.192, 10.279], [3.375, 7.465, 6.122], [9.518, 6.581, 5.543], [2.209, 5.365, 16.159], [7.717, 8.217, 6.218], [4.434, 5.704, 9.366], [3.365, 7.484, 7.747], [2.111, 4.739, 6.267], [3.436, 7.925, 11.607], [8.258, 4.146, 8.729], [6.875, 0.624, 7.278], [3.033, 4.495, 7.563], [9.944, 7.774, 7.832], [9.178, 0.578, 13.444], [10.372, 2.882, 11.783], [5.924, 9.937, 6.73], [8.842, 2.826, 7.977], [10.024, 9.412, 9.708], [4.935, 7.755, 5.667], [0.576, 4.932, 6.766], [10.242, 9.147, 5.637], [1.071, 0.669, 11.603], [8.619, 10.237, 9.671], [5.838, 2.634, 9.468], [5.98, 1.523, 8.271], [0.893, 6.951, 9.752], [8.034, 8.066, 11.468], [9.066, 4.337, 10.091], [1.999, 4.591, 14.74], [1.67, 0.915, 8.494], [10.326, 1.927, 6.007], [8.086, 10.448, 8.123], [2.11, 4.56, 10.023], [8.607, 8.91, 14.958], [8.38, 6.799, 21.068], [5.241, 3.561, 13.653], [1.36, 5.19, 24.721], [1.476, 10.664, 19.214], [8.365, 6.636, 23.191], [3.988, 8.282, 13.033], [1.283, 4.832, 17.371], [10.11, 7.932, 20.646], [9.588, 4.189, 19.284], [1.37, 1.448, 21.06], [6.608, 2.8, 22.715], [10.15, 2.666, 20.469], [1.353, 2.747, 24.658], [8.698, 9.223, 20.232], [3.108, 4.043, 24.297], [1.407, 6.692, 21.096], [6.61, 4.05, 24.301], [1.214, 3.915, 20.734], [4.863, 10.441, 24.718], [1.248, 5.33, 19.302], [10.106, 8.042, 22.7], [6.761, 8.261, 20.551], [8.026, 2.57, 15.378], [2.628, 6.904, 18.884], [2.805, 8.33, 17.29], [2.977, 2.767, 20.522], [6.613, 10.77, 22.904], [8.365, 10.448, 24.715], [6.643, 2.757, 20.516], [3.113, 5.514, 22.906], [1.218, 9.24, 20.654], [8.34, 5.799, 18.687], [10.109, 10.769, 22.894], [6.892, 4.904, 17.291], [3.107, 2.793, 22.71], [6.715, 4.56, 19.926], [4.863, 1.384, 23.195], [10.112, 9.296, 24.284], [1.36, 1.381, 23.183], [10.101, 2.796, 22.704], [10.315, 1.336, 18.964], [3.775, 4.949, 16.447], [6.873, 7.238, 18.872], [8.361, 2.754, 24.667], [4.863, 6.632, 23.194], [3.302, 4.427, 19.552], [3.114, 9.295, 24.288], [6.623, 8.048, 22.709], [3.116, 8.041, 22.705], [3.114, 10.766, 22.897], [4.857, 5.193, 24.726], [6.905, 2.044, 18.553], [3.31, 9.415, 19.144], [1.362, 8.0, 24.653], [4.851, 1.973, 20.954], [2.948, 8.019, 20.565], [6.839, 3.041, 16.797], [8.372, 8.004, 24.666], [6.612, 5.52, 22.912], [2.872, 1.593, 18.893], [8.36, 1.388, 23.189], [1.362, 6.627, 23.187], [3.86, 3.372, 15.003], [4.855, 2.75, 24.671], [8.352, 1.805, 21.018], [4.868, 8.0, 24.664], [8.362, 5.198, 24.722], [10.111, 5.514, 22.901], [4.852, 7.266, 20.896], [6.618, 9.298, 24.294], [10.108, 4.044, 24.293], [1.363, 10.441, 24.708], [8.344, 10.564, 18.457], [8.657, 6.76, 17.001], [4.077, 2.634, 11.915], [10.32, 8.035, 16.277], [1.96, 6.985, 15.976], [6.236, 9.955, 19.761], [7.534, 2.142, 13.217], [5.488, 10.207, 10.853], [6.782, 10.011, 16.946], [2.732, 1.933, 14.355], [0.591, 9.22, 14.161], [1.264, 6.807, 13.71], [6.901, 7.865, 16.126], [5.038, 2.411, 16.361], [10.229, 6.728, 19.077], [6.325, 5.373, 12.67], [2.718, 10.138, 14.142], [6.196, 2.064, 10.907], [4.91, 5.754, 18.556], [9.24, 8.62, 12.404], [0.556, 2.749, 14.319], [0.976, 9.406, 17.761], [4.879, 10.866, 17.99], [8.398, 4.295, 12.678]]}, "run_times": ["melt and quench of 2 cells with the learned potential PET-MAD, 64 runs (168 atoms): 3,001 to 10,819 s each on 4 vCPUs (AMD EPYC, Intel Xeon).", "r²SCAN relaxation, 126 runs (168 atoms): 140 to 1,086 s each on 16 vCPUs (AMD EPYC, Intel Xeon).", "HSE06 single point, 4 runs (168 atoms): 629 to 934 s each on 16 vCPUs (AMD EPYC, Intel Xeon)."]}